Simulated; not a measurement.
{"formula": "Rb2KScF6", "space_group": "Fm-3m", "property": "electric field gradients and quadrupole couplings", "method": {"name": "r²SCAN", "program": "dft", "known_error": "In our tests on 74 crystals, 83 quadrupole couplings of various elements lay typically 10% from the measured ones, and within 25% four times in five, though small ones can be far off."}, "notes": ["The gradients are for atoms at rest. Vzz is the tensor's principal value of largest size.", "The remaining notes are on the crystal's structure and ground state.", "A real form can lie above another if it is made at high pressure or temperature. DFT can also misrank two forms, as r²SCAN puts rutile above anatase, and hcp Co above bcc.", "The gap of a halide in r²SCAN is typically 25 to 35% too narrow, by our tests."], "structure": {"cell": {"a": 9.021}, "sites": [["Rb", "8c", 0.25, 0.25, 0.25], ["K", "4a", 0, 0, 0], ["Sc", "4b", 0.5, 0.5, 0.5], ["F", "24e", 0.2771, 0, 0]], "relaxed_in": "r²SCAN", "starting_structure": "a measured one from the Crystallography Open Database"}, "values": {"sites": {"Rb": {"Vzz_1e21_V_per_m2": 0.0}, "K": {"Vzz_1e21_V_per_m2": 0.0}, "Sc": {"Vzz_1e21_V_per_m2": 0.0}, "F": {"Vzz_1e21_V_per_m2": 0.97, "asymmetry": 0.0, "Vzz_axis": "along ⟨100⟩ (towards a neighbouring Sc)"}}}, "ground_state": {"method": "r²SCAN", "program": "dft", "energy_above_hull_meV_per_atom": 10, "magnetic_order": "none"}, "notes_on_the_results": {"notes": ["Among the atoms of F, Vzz lies along 3 different directions.", "By Löwdin's projections, F's p orbital along the axis of Vzz holds 1.88 electrons, and the two across it 1.92 each on average. These counts move charge from anions to cations, so they compare only between sites with like neighbours, and to about 0.03 electron. In our tests an imbalance of under 0.2 electron followed the gradient poorly.", "The remaining notes are on the crystal's structure and ground state.", "The crystal lies 10 meV per atom above another structure of this formula, a measured one (COD 4030834) in space group P2_1/c."]}, "run_times": {"this_property": ["r²SCAN single point with electric field gradients (10 atoms, 6×6×6 k-mesh): 5 s on 4 vCPUs (AMD EPYC).", "r²SCAN single point (10 atoms, 6×6×6 k-mesh): 6 s on 4 vCPUs (AMD EPYC).", "Together these used 44 vCPU-seconds."]}}